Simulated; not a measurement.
{"formula": "MgFe2O4", "space_group": "Imma", "property": "relaxed structure and ground state", "method": {"name": "LDA", "program": "dft", "in_general": "The crystal is relaxed with density functional theory in a plane-wave PAW code, using LDA, the local density approximation, with spin. DFT starts from a learned potential's guess (PET-MAD or PET-OMat) where that lies near the starting structure, and from the starting structure too where the guess goes far. A few collinear magnetic orders are tried wherever a moment survives, and the relaxation keeps the starting symmetry unless such an order lowers it. All this is at 0 K, for perfectly ordered crystals, without zero-point energy, spin–orbit coupling, a Hubbard U or long-range dispersion forces.", "caveats": ["The ground state's runs didn't search the filling of the open d or f shell, so a state of lower energy, perhaps with a gap, may have been missed.", "Its PAW files were made for PBE, and in tests two programs' LDA formation energies typically differed by 0.01 eV per atom, and by 0.02 in oxides.", "The real crystal is a cubic spinel that is mostly inverse, with Mg and Fe mixed on the octahedral sites. This is an ordered model of the wholly inverse one, in Imma, whose a and b axes lie at 45° to the cube's."]}, "values": {"volume_Å3_per_atom": 9.65, "density_g_per_cm3": 4.91, "formation_energy_eV_per_atom": -1.897, "band_gap_eV": 0.0, "magnetic_order": "ferrimagnetic", "net_spin_moment_μB_per_formula_unit": 0.58, "largest_atomic_spin_moment_μB": 3.01}, "structure": {"cell": {"a": 5.693, "b": 5.896, "c": 8.052}, "sites": [["Mg", "4a", 0, 0, 0], ["Fe", "4c", 0.25, 0.25, 0.25], ["Fe", "4e", 0, 0.25, 0.6232], ["O", "8h", 0, 0.0117, 0.2529], ["O", "8i", 0.2421, 0.25, 0.0186]], "relaxed_in": "LDA", "starting_structure": "a guess, made by putting its elements into the structure of NiFe2O4 from the Materials Project", "before_relaxation": {"space_group": "Imma", "cell": {"a": 5.936, "b": 5.939, "c": 8.341}, "sites": [["Mg", "4a", 0, 0, 0], ["Fe", "4c", 0.25, 0.25, 0.25], ["Fe", "4e", 0, 0.25, 0.6225], ["O", "8h", 0, 0.0135, 0.2477], ["O", "8i", 0.2404, 0.25, 0.0084]]}}, "notes_on_the_results": {"notes": ["Relaxed MgFe₂O₄: space group Imma, 14 atoms in the primitive cell, 9.65 Å³ per atom, 4.91 g/cm³", "Neighbours: Mg has 6 O (4 at 2.02 and 2 at 2.04 Å) [MgO₆ octahedron, angles 84 to 96°]. Fe1 has 6 O (2 at 1.86 and 4 at 2.00 Å) [FeO₆ octahedron]. Fe2 has 4 O (2 at 1.84 and 2 at 1.86 Å) [FeO₄ tetrahedron, angles 104 to 114°]. O1 has 3 Fe (1 at 1.84 and 2 at 2.00 Å) and 1 Mg at 2.04 Å. O2 has 2 Fe at 1.86 Å and 2 Mg at 2.02 Å. The shortest Fe–Fe distance is 2.85 Å, Mg–Fe 2.87 Å and Mg–Mg 2.95 Å.", "Formation energy: −1.897 eV per atom, from hcp Mg (space group P6_3/mmc), hcp Fe (space group P6_3/mmc; LDA puts this form 160 meV per atom lower than bcc Fe) and O₂ molecules.", "Magnetism: ferrimagnetic, with a net moment of 0.58 μB per formula unit (μ₀M = 0.099 T). Spins are parallel out to 2.85 Å, and opposed in all of the Fe1–Fe2 pairs at 3.33 Å and in all at 3.43 Å. The moments within atomic spheres, whose radii are about 0.4 of each atom's shortest bond and so grow with it, are Fe1 −2.76, Fe2 3.01, O2 0.05 μB.", "This is the lowest state found from 26 collinear starts. On one structure close to the final one, rougher runs with fewer k-points give the states these energies in meV per Fe, by the share of pairs that are opposed: this order (none of Fe1–Fe1 at 2.85 Å, all of Fe1–Fe2 at 3.33 Å, all at 3.43 Å and none of Fe2–Fe2 at 3.55 Å), −195; none of Fe1–Fe1 at 2.85 Å, none of Fe1–Fe2 at 3.33 Å, all at 3.43 Å and all of Fe2–Fe2 at 3.55 Å, −68; none of Fe1–Fe1 at 2.85 Å, all of Fe1–Fe2 at 3.33 Å, none at 3.43 Å and all of Fe2–Fe2 at 3.55 Å (1.3 to 3.0 μB on Fe), −44; all of Fe1–Fe1 at 2.85 Å, half of Fe1–Fe2 at 3.33 Å, half at 3.43 Å and all of Fe2–Fe2 at 3.55 Å (1.3 to 3.0 μB on Fe), −10.9; parallel (1.4 to 3.1 μB on Fe), 0. With each relaxed and with the full k-points, this state lies 70 meV per Fe below parallel spins. The list leaves out further states, from −5.6 up.", "Band gap (LDA): none, so it is a metal. The density of states at the Fermi level, averaged over about 0.1 eV, is 0.34 per eV per atom. Its spin polarisation is 9%, in favour of the minority spin."]}, "run_times": {"this_calculation": ["The learned potential PET-OMat, first guess at the structure, which DFT may not use (14 atoms): 10 s on 4 vCPUs (AMD EPYC).", "LDA single point, 27 runs: from 6 s (14 atoms, 5×5×5 k-mesh, light settings) to 34 s (28 atoms, 72 k-points, spin-polarised, light settings) on 4 vCPUs, summing to 6.4 min.", "LDA single point, 10 runs (spin-polarised): from 8 s to 29 s (both of those: 28 atoms, 96 k-points, light settings) on 16 vCPUs, summing to 2.5 min.", "LDA relaxation, 9 runs: from 9 s (14 atoms, 300 k-points, spin-polarised, 6 steps) to 40 s (14 atoms, 300 k-points, spin-polarised, 14 steps) on 16 vCPUs, summing to 2.9 min.", "LDA single point with band energies (14 atoms, 9×9×9 k-mesh, bands at 244 k-points, spin-polarised): 30 s on 16 vCPUs (AMD EPYC).", "Together these used 2.0 vCPU-hours."]}}